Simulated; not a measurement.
{"formula": "UTiSe4", "space_group": "P2/m", "property": "one free layer's structure and bands, and the energy to peel it off the crystal", "method": {"name": "r²SCAN+rVV10", "program": "dft", "known_error": "Layers with moments or a Hubbard U are all but untested against measurement, and in our tests of r²SCAN+rVV10 on others its exfoliation energies lay within the wide scatter of measurements for three crystals and 35% under the one measurement for a fourth, and of gapless layers only graphene has been compared, whose work function it put 0.3 eV too low."}, "notes": ["The layer's values leave out spin–orbit coupling.", "The free layer keeps the order of spins that it has within the crystal, and no other was tried.", "r²SCAN can give a metal moments that the real one lacks, so the layer's may be false, and so may the bands that it has with them.", "With f moments and little or no gap, the free layer can settle with other f orbitals filled than the crystal has, which isn't checked directly, and which probably made an exfoliation energy about 75% too large in one test.", "The shortest contact between the crystal's layers is Se–Se.", "The layer was relaxed with about 14 Å of vacuum between its images, keeping its symmetry, and wasn't tested for distortions or unstable vibrations. Its cell is converged to about 0.3% by its stress, with any steps made between relaxations in fixed cells.", "The space group and the ground state are the bulk crystal's, as are the sizes of the errors in the later notes, though their warnings about the method hold for the layer too.", "The remaining notes are on the crystal's structure and ground state.", "A partly filled 5f shell has several states in r²SCAN, and a calculation can end in one that is up to 0.1 eV per atom above the lowest, with another gap and another ranking of the magnetic orders.", "The ground state's moments on uranium are the spins alone, without the orbital moments that spin–orbit coupling brings. The real moments on uranium, and their order, may be quite different, or they may vanish.", "r²SCAN puts the filled 5f levels of uranium too high and the empty ones too low, which can close a gap, and then makes its magnetic order unreliable.", "r²SCAN+rVV10 can give a metal moments that are too large, or that the real one lacks, and can choose the wrong order."], "caution": "The crystal's structure or ground state is in some doubt; see the notes after the results.", "structure": {"free_layer": {"layer_group_in_its_standard_setting": "p2/m11", "cell": {"a": 3.87, "b": 6.683, "gamma": 90.0}, "columns": ["element", "x", "y", "height_Å", "moment_within_its_sphere_μB"], "atoms": [["U", 0.0, 0.0, 0.0, 1.85], ["Ti", 0.5, 0.5, 0.0, 0.23], ["Se", 0.5, 0.1941, -1.546, -0.08], ["Se", 0.0, 0.6473, -1.471, -0.06], ["Se", 0.0, 0.3527, 1.471, -0.06], ["Se", 0.5, 0.8059, 1.546, -0.08]], "relaxed_in": "r²SCAN+rVV10"}, "bulk_crystal": {"cell": {"a": 6.683, "b": 3.87, "c": 6.075, "beta": 90.94}, "sites": [["U", "1a", 0, 0, 0], ["Ti", "1e", 0.5, 0.5, 0], ["Se", "2m", 0.3566, 0, 0.2416], ["Se", "2n", 0.1908, 0.5, 0.7454]], "relaxed_in": "r²SCAN+rVV10", "starting_structure": "a calculated one, made by putting other elements into a structure from the Materials Project or the Crystallography Open Database and relaxing it with the learned potential PET-OMat"}}, "values": {"exfoliation_energy_meV_per_Å2": 18.7, "exfoliation_energy_meV_per_atom": 80, "layer_band_gap_eV": 0.0, "layer_states_at_fermi_level_per_eV_per_atom": 0.42, "layer_gap_of_one_spin_eV": 1.28, "layer_work_function_eV": 5.36, "layer_magnetic_order": "ferromagnetic", "layer_net_moment_μB_per_formula_unit": 2.0, "layer_thickness_between_outermost_nuclei_Å": 3.09, "layer_strain_when_freed_percent": 0.0, "layer_spacing_in_the_crystal_Å": 6.07, "shortest_contact_between_layers_Å": 3.65}, "ground_state": {"method": "r²SCAN+rVV10", "program": "dft", "energy_above_hull_meV_per_atom": 85, "magnetic_order": "ferromagnetic", "kind_of_order_is_decided_in_this_method": false}, "notes_on_the_results": {"notes": ["The layer is a half-metal, whose Fermi level lies in the gap of one spin.", "The remaining notes are on the crystal's structure and ground state.", "The magnetic order is undecided, since the lowest states are too close to rank with confidence."]}, "run_times": {"this_property": ["r²SCAN+rVV10 single point, 10 runs (6 atoms, spin-polarised): from 19 s (126 k-points, cell with vacuum) to 2.9 min (1,386 k-points) on 16 vCPUs (Intel Xeon), summing to 15 min.", "r²SCAN+rVV10 relaxation in a fixed cell, 3 runs (6 atoms, 126 k-points, spin-polarised, cell with vacuum, 4 steps): 29 to 69 s each on 16 vCPUs (Intel Xeon), summing to 2.2 min.", "r²SCAN+rVV10 single point with band energies, 2 runs (6 atoms, 126 k-points, spin-polarised, cell with vacuum): 37 s (bands at 150 k-points) and 37 s (bands at 30 k-points) on 16 vCPUs (Intel Xeon).", "Together these used 4.9 vCPU-hours."]}}